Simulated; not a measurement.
{"material": "amorphous SiO₂/largely crystalline HfO₂ with an oxide layer of 75% Gd and 25% Ge", "family": "dipole layers between amorphous silica and largely crystalline hafnia", "design": {"dopant": "Ge", "codopant": "Gd", "share": 75}, "added_cations_1e14_per_cm2": {"Gd": 5.44, "Ge": 1.81}, "method": "Learned potentials made this structure. NEP89 quenched the two films, and PET-MAD relaxed them, and then, with every mass set to 25 u, melted the middle of the stack at 5000 K, held it at 3200 K for 4.5 ps, cooled it to 1400 K in 9 ps and then to 100 K, and relaxed it. r²SCAN in VASP at 420 eV (PAW, Γ point, dipole correction) then relaxed it for up to 12 steps, towards 0.12 eV/Å. Atoms tagged 0 stayed where the potentials put them, and those tagged 2 moved as one body. A threshold shift is the vacuum step of a blank, which is the same stack with a layer of HfO₂, less this stack's. The learned potential is poor for open 4f shells, so it melted Y in place of Gd, and only the DFT relaxation tells the two apart. There Gd is trivalent, with its 4f electrons held in the core, so their levels are left out of the gap. Our DFT code has no PAW file of Eu, Gd or Yb with 4f in the core, so VASP calculated these cells. The undoped ones are our DFT code's.", "check_against_measurements": "This method missed its check: for six elements, differences between mean shifts were 0.32 V off, where 0.25 was allowed and predicting no change gives 0.44. That supports a large change's direction, and not its size. The other quantities are unchecked. Measured with Gd alone, in other stacks: about −0.35 V from a cap of unknown dose, though +0.11 V without the gate's silicon overlayer (Caraveo-Frescas et al., Applied Physics Letters, 2012). No measured shift was compared for Ge.", "limits": "There is no silicon channel, gate metal or fixed charge, and the layer was put at the interface by hand. The potentials have no explicit long-range electrostatics. PET-MAD's energies favour large dipoles more than r²SCAN's do, so it probably exaggerates differences between layers. The slab's free faces can set its gap. The melt's height is fixed by an assumed volume for each oxide, which the added thickness mostly repeats.", "note": "This is one small glass. Its step scatters from glass to glass by 0.6 to 1.2 V, depending on the layer, so only the mean of many is a prediction. A state's shares are of its weight inside VASP's PAW spheres, and another division would give other shares.", "zero_of_the_shifts": "The blank only adds HfO₂ to HfO₂, which should shift nothing, yet its vacuum step lies 0.26 ± 0.05 V from that of the stack with no layer, for an unknown cause. So the zero of these shifts is unsure by about that much, and those from the blank were mostly more negative than the measured ones.", "threshold_shift_of_all_cells_V": {"mean": -0.382, "standard_error": 0.074, "cells": 127, "mean_from_the_stack_with_no_layer": -0.122}, "r2SCAN": {"vacuum_step_hafnia_less_silica_eV": -2.128, "slab_gap_eV": 3.675, "highest_filled_state_shares": {"Si": 0.0, "O": 0.98, "Hf": 0.0, "Gd": 0.02, "Ge": 0.0}, "lowest_empty_state_shares": {"Si": 0.0, "O": 0.15, "Hf": 0.85, "Gd": 0.0, "Ge": 0.01}, "threshold_shift_V": 1.166, "largest_force_left_eV_per_angstrom": 0.27, "dopants": {"Gd": {"effective_coordination_number": 5.11, "oxygen_bond_angstrom": 2.267, "share_of_its_oxygens_on_Si": 0.52, "share_of_its_oxygens_on_Hf": 0.39}, "Ge": {"effective_coordination_number": 4.38, "oxygen_bond_angstrom": 1.794, "share_of_its_oxygens_on_Si": 0.22, "share_of_its_oxygens_on_Hf": 0.56}}, "Si_O_Si_bridges": 41, "oxygens_on_one_Si": 14, "O_O_bonds": 0}, "structure_from_the_learned_potentials": {"cell_angstrom": [10.5, 10.5, 29.0], "elements": "Si O Si O O Si Si O Si O O O O Si O Si O O O O Si O Si O O Si Si Si O O O O Si O O Si O O O Si O O O Si O Si O O O O O O O Si Si O O O O O O O Si Si Si O Si O O Si O O Hf Hf Hf Hf Hf O O O Hf Hf O Hf Hf O O O O O O Hf O O O O O O Hf Hf O Hf O O O O O O Hf O O O Hf O Hf O Hf Hf O O O O O Hf O Hf O O O O O Hf Hf O Hf Hf O O O O O O O O Gd O O O O O O O Gd Gd O O Ge O O Ge O Gd Gd Gd O", "tags": "111100101001000000000101111000010101001010100010101100110001111111110011222122222111221121121212111112121112121222121121221212121221122121112122111111111111111111111", "positions_angstrom": [[7.198, 4.787, 8.994], [5.84, 1.935, 11.934], [1.13, 3.822, 12.373], [3.289, 1.078, 16.409], [0.617, 8.298, 5.666], [5.634, 7.336, 8.346], [6.246, 3.454, 11.62], [6.863, 6.361, 8.796], [9.897, 0.279, 14.518], [8.092, 10.269, 7.742], [0.619, 5.64, 5.801], [4.794, 7.945, 9.622], [3.835, 1.949, 5.175], [0.667, 4.243, 6.631], [4.625, 6.351, 7.52], [8.202, 0.136, 6.147], [4.425, 3.103, 7.417], [7.179, 9.641, 5.335], [0.771, 4.534, 8.23], [8.822, 2.155, 8.376], [4.677, 1.736, 8.255], [6.211, 4.031, 10.085], [8.435, 2.931, 7.009], [2.762, 9.73, 9.556], [10.334, 3.58, 11.405], [5.329, 4.246, 14.247], [5.268, 0.455, 12.392], [1.352, 7.004, 6.261], [7.817, 1.752, 6.024], [5.42, 7.312, 5.174], [9.778, 3.491, 6.309], [1.62, 1.73, 9.202], [3.579, 0.453, 5.818], [9.275, 5.883, 11.991], [2.006, 3.444, 6.199], [3.85, 8.978, 10.546], [9.753, 10.49, 5.667], [1.272, 7.04, 7.895], [3.155, 8.326, 11.852], [5.799, 8.831, 5.74], [9.384, 1.112, 13.203], [2.869, 7.014, 5.713], [6.559, 10.162, 13.12], [7.788, 0.97, 8.79], [6.238, 1.427, 8.579], [0.658, 9.84, 6.163], [8.639, 4.724, 9.727], [2.009, 0.063, 5.609], [0.325, 10.274, 10.374], [0.725, 9.852, 7.772], [7.977, 0.479, 10.29], [2.304, 2.969, 11.604], [3.978, 0.544, 7.396], [3.627, 3.347, 6.021], [0.281, 6.525, 11.795], [4.024, 0.573, 13.423], [5.976, 8.555, 7.333], [4.214, 4.76, 5.422], [7.401, 4.099, 7.532], [0.22, 8.02, 12.356], [0.97, 10.363, 14.332], [4.01, 2.201, 9.687], [9.001, 4.46, 11.253], [1.458, 5.737, 9.01], [2.56, 2.903, 9.94], [1.831, 4.429, 16.579], [1.368, 0.032, 9.197], [5.416, 4.422, 12.628], [4.566, 9.791, 5.257], [4.319, 6.324, 5.917], [0.687, 6.43, 10.233], [2.582, 4.587, 9.643], [6.982, 4.486, 22.294], [9.569, 2.732, 23.393], [4.319, 9.735, 23.386], [0.41, 5.728, 16.35], [9.571, 9.732, 23.39], [8.422, 0.986, 23.818], [5.573, 6.233, 21.81], [2.851, 6.235, 22.005], [1.735, 4.486, 22.297], [5.381, 6.22, 19.636], [4.313, 8.169, 19.486], [0.224, 2.577, 19.693], [9.568, 6.231, 23.392], [5.613, 4.488, 23.769], [1.857, 9.866, 18.193], [9.208, 4.563, 16.053], [0.362, 7.988, 23.759], [6.932, 2.758, 17.916], [6.671, 3.486, 14.843], [1.735, 7.986, 22.289], [4.381, 3.167, 17.923], [8.421, 4.486, 23.821], [6.596, 6.562, 17.893], [0.362, 4.481, 23.767], [8.87, 9.476, 14.536], [1.858, 2.427, 18.375], [2.754, 7.959, 18.255], [2.81, 4.388, 18.35], [6.816, 4.564, 19.87], [6.984, 7.98, 22.291], [9.52, 0.895, 19.699], [2.848, 2.738, 22.009], [6.568, 1.088, 20.176], [9.52, 9.394, 17.971], [6.765, 7.916, 20.168], [0.324, 2.728, 21.811], [5.576, 2.901, 19.58], [8.103, 6.231, 21.999], [4.25, 0.724, 19.03], [5.57, 2.744, 21.809], [6.986, 0.985, 22.291], [2.848, 9.736, 21.997], [0.226, 9.744, 19.682], [5.611, 0.987, 23.758], [8.378, 4.332, 18.126], [5.604, 9.817, 19.706], [8.422, 7.978, 23.818], [9.468, 7.94, 20.058], [8.098, 2.737, 22.004], [3.172, 7.989, 23.816], [1.462, 0.899, 20.25], [4.319, 2.737, 23.395], [1.534, 7.979, 20.105], [1.733, 0.985, 22.291], [1.314, 5.456, 12.531], [3.172, 0.984, 23.817], [1.014, 7.034, 15.099], [0.321, 9.736, 21.805], [5.613, 7.986, 23.762], [8.142, 8.004, 18.552], [5.253, 7.045, 16.349], [3.171, 4.489, 23.826], [4.32, 6.236, 23.395], [0.111, 6.238, 19.742], [5.571, 9.731, 21.802], [9.505, 4.487, 19.811], [9.323, 6.302, 17.98], [1.526, 4.503, 20.022], [0.328, 6.231, 21.812], [4.279, 4.531, 19.993], [0.362, 0.98, 23.765], [8.095, 9.733, 22.009], [8.424, 0.856, 17.713], [5.088, 5.672, 14.977], [6.884, 9.617, 18.217], [1.386, 6.429, 18.102], [6.476, 8.284, 15.407], [0.83, 3.184, 13.824], [4.913, 10.128, 11.056], [7.847, 3.656, 12.101], [5.367, 2.135, 16.258], [8.902, 3.059, 14.456], [9.58, 2.793, 18.013], [6.883, 0.6, 15.839], [2.756, 0.927, 18.093], [4.152, 3.211, 14.691], [3.674, 8.235, 16.478], [7.107, 9.753, 14.753], [4.022, 6.125, 17.985], [2.508, 1.73, 14.448], [1.924, 8.413, 13.669], [9.239, 10.039, 11.629], [9.599, 1.314, 15.734]]}, "structure_after_r2SCAN": {"cell_angstrom": [10.5, 10.5, 29.0], "elements": "Si O Si O O Si Si O Si O O O O Si O Si O O O O Si O Si O O Si Si Si O O O O Si O O Si O O O Si O O O Si O Si O O O O O O O Si Si O O O O O O O Si Si Si O Si O O Si O O Hf Hf Hf Hf Hf O O O Hf Hf O Hf Hf O O O O O O Hf O O O O O O Hf Hf O Hf O O O O O O Hf O O O Hf O Hf O Hf Hf O O O O O Hf O Hf O O O O O Hf Hf O Hf Hf O O O O O O O O Gd O O O O O O O Gd Gd O O Ge O O Ge O Gd Gd Gd O", "tags": "111100101001000000000101111000010101001010100010101100110001111111110011222122222111221121121212111112121112121222121121221212121221122121112122111111111111111111111", "positions_angstrom": [[7.278, 4.82, 8.96], [6.071, 1.944, 11.885], [1.264, 3.872, 12.294], [3.546, 1.107, 16.239], [0.617, 8.298, 5.666], [5.634, 7.336, 8.346], [6.421, 3.451, 11.503], [6.863, 6.361, 8.796], [10.214, 0.317, 14.322], [8.092, 10.269, 7.742], [0.619, 5.64, 5.801], [4.852, 7.977, 9.611], [3.835, 1.949, 5.175], [0.667, 4.243, 6.631], [4.625, 6.351, 7.52], [8.202, 0.136, 6.147], [4.425, 3.103, 7.417], [7.179, 9.641, 5.335], [0.771, 4.534, 8.23], [8.822, 2.155, 8.376], [4.677, 1.736, 8.255], [6.337, 3.964, 9.975], [8.435, 2.931, 7.009], [2.822, 9.759, 9.514], [10.491, 3.681, 11.286], [5.497, 4.316, 14.016], [5.517, 0.463, 12.309], [1.352, 7.004, 6.261], [7.817, 1.752, 6.024], [5.42, 7.312, 5.174], [9.778, 3.491, 6.309], [1.671, 1.747, 9.152], [3.579, 0.453, 5.818], [9.463, 5.936, 12.009], [2.006, 3.444, 6.199], [3.94, 9.045, 10.482], [9.753, 10.49, 5.667], [1.272, 7.04, 7.895], [3.32, 8.361, 11.79], [5.799, 8.831, 5.74], [9.63, 1.127, 13.024], [2.869, 7.014, 5.713], [6.864, 10.108, 12.87], [7.788, 0.97, 8.79], [6.238, 1.427, 8.579], [0.658, 9.84, 6.163], [8.736, 4.872, 9.67], [2.009, 0.063, 5.609], [0.394, 10.299, 10.339], [0.725, 9.852, 7.772], [7.995, 0.441, 10.271], [2.409, 2.943, 11.586], [3.978, 0.544, 7.396], [3.627, 3.347, 6.021], [0.483, 6.59, 11.816], [4.427, 0.609, 13.506], [5.976, 8.555, 7.333], [4.214, 4.76, 5.422], [7.401, 4.099, 7.532], [0.494, 8.076, 12.364], [1.282, 10.444, 14.142], [4.057, 2.197, 9.698], [9.158, 4.571, 11.171], [1.488, 5.735, 8.993], [2.611, 2.903, 9.912], [2.257, 4.442, 16.225], [1.418, 0.051, 9.156], [5.546, 4.47, 12.405], [4.566, 9.791, 5.257], [4.319, 6.324, 5.917], [0.793, 6.466, 10.232], [2.614, 4.578, 9.611], [7.595, 4.543, 21.835], [10.182, 2.79, 22.934], [4.932, 9.792, 22.926], [0.748, 5.651, 16.034], [10.185, 9.789, 22.931], [9.036, 1.043, 23.359], [6.186, 6.29, 21.35], [3.464, 6.292, 21.546], [2.348, 4.543, 21.837], [5.88, 6.272, 19.237], [4.828, 8.251, 19.008], [0.681, 2.715, 19.277], [10.182, 6.288, 22.933], [6.226, 4.545, 23.31], [2.292, 9.833, 17.813], [9.465, 4.591, 15.787], [0.976, 8.045, 23.3], [7.335, 2.854, 17.527], [6.836, 3.555, 14.586], [2.349, 8.043, 21.83], [4.813, 3.239, 17.557], [9.034, 4.543, 23.361], [7.05, 6.565, 17.512], [0.975, 4.538, 23.307], [9.226, 9.478, 14.297], [2.274, 2.572, 18.027], [3.194, 7.974, 17.847], [3.275, 4.45, 17.937], [7.334, 4.616, 19.491], [7.598, 8.038, 21.831], [10.151, 0.944, 19.371], [3.462, 2.795, 21.55], [7.181, 1.114, 19.69], [9.954, 9.45, 17.609], [7.304, 7.97, 19.747], [0.937, 2.785, 21.351], [6.05, 2.944, 19.154], [8.716, 6.288, 21.54], [4.79, 0.835, 18.681], [6.183, 2.801, 21.35], [7.599, 1.042, 21.832], [3.461, 9.793, 21.538], [0.715, 9.736, 19.244], [6.225, 1.044, 23.298], [8.763, 4.402, 17.785], [6.102, 9.866, 19.276], [9.036, 8.035, 23.359], [9.992, 7.995, 19.64], [8.711, 2.794, 21.545], [3.785, 8.046, 23.357], [2.159, 0.905, 19.727], [4.932, 2.794, 22.936], [2.073, 8.0, 19.698], [2.346, 1.042, 21.832], [1.524, 5.481, 12.47], [3.785, 1.041, 23.357], [1.232, 7.03, 14.885], [0.934, 9.794, 21.346], [6.226, 8.043, 23.302], [8.621, 8.024, 18.137], [5.623, 7.09, 16.02], [3.785, 4.546, 23.367], [4.934, 6.293, 22.936], [0.613, 6.288, 19.34], [6.184, 9.788, 21.343], [10.032, 4.555, 19.436], [9.768, 6.335, 17.624], [2.059, 4.608, 19.637], [0.941, 6.288, 21.353], [4.815, 4.59, 19.604], [0.976, 1.038, 23.305], [8.708, 9.79, 21.549], [8.781, 0.931, 17.502], [5.329, 5.775, 14.676], [7.306, 9.584, 17.762], [1.82, 6.464, 17.69], [6.863, 8.308, 15.141], [0.925, 3.275, 13.753], [4.982, 10.209, 10.996], [8.014, 3.71, 11.975], [5.604, 2.039, 15.878], [9.036, 3.038, 14.223], [9.962, 2.86, 17.701], [7.322, 0.695, 15.5], [3.116, 0.973, 17.989], [4.318, 3.318, 14.49], [3.988, 8.221, 16.023], [7.471, 9.78, 14.503], [4.463, 6.195, 17.634], [2.685, 1.832, 14.326], [2.314, 8.486, 13.694], [9.304, 9.948, 11.571], [9.946, 1.337, 15.544]]}, "run_times": ["melt and quench of 2 cells with the learned potential PET-MAD, 64 runs (165 atoms): 3,140 to 6,475 s each on 4 vCPUs (AMD EPYC, Intel Xeon).", "r²SCAN relaxation in VASP, 128 runs (165 atoms): 1,196 to 7,557 s each on 16 vCPUs (AMD EPYC, Intel Xeon).", "HSE06 single point in VASP, 4 runs (165 atoms): 1,632 to 2,377 s each on 16 vCPUs (AMD EPYC)."]}